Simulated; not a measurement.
{"formula": "LaPd6Au", "space_group": "P4/mmm", "property": "optical response and colour of a metal", "method": {"name": "r²SCAN", "program": "dft", "known_error": "In our tests on 21 metals, its reflectance near 633 nm missed the measured one by 4 percentage points in the median, but by 19 to 28 in copper, TiN and AuAl₂, and in an earlier test by 38 in VN."}, "notes": ["The spectrum is that of independent particles, without local fields or spin–orbit coupling. The free electrons' damping isn't calculated, but taken as 0.1 eV. The transitions between bands are smeared by 0.1 eV, and their lifetimes, which would smooth peaks and dips, are left out.", "A reflectance is a flat surface's at normal incidence, and the colour is that of its mirror reflection in daylight. They and ε are means over polarisations. The film is free-standing and has that mean ε, and the sunlight is AM1.5G. The sphere is far smaller than the wavelength, and a value for a range is a mean over photon energy. The dip is the lowest clear local minimum from 390 to 750 nm, and its place is only rough.", "r²SCAN misplaces the f levels of La, so the transitions from or to them are unreliable.", "The lowest plasmon is taken as the first energy at which ε₁ rises through zero with an ε₂ under 2, or under 5 if that zero is sharp. The strongest peak of energy loss can lie far higher. Over 8 eV ε₁ often grazes zero, so the plasmon can be many eV wide, and another zero could have counted. Its energy hasn't been tested against measurement."], "structure": {"cell": {"a": 5.672, "c": 4.231}, "sites": [["La", "1a", 0, 0, 0], ["Pd", "2f", 0, 0.5, 0], ["Pd", "4k", 0.2584, 0.2584, 0.5], ["Au", "1c", 0.5, 0.5, 0]], "relaxed_in": "r²SCAN", "starting_structure": "a calculated one from the Alexandria database"}, "values": {"unscreened_plasma_energy_of_free_electrons_eV": 4.25, "least_unscreened_plasma_energy_over_polarisations_eV": 3.09, "polarisation_of_plasmon_and_onset": "across c", "lowest_plasmon_eV": 9.9, "interband_onset_eV": null, "reflectance_percent": {"450 nm": 55, "550 nm": 47, "633 nm": 48, "650 nm": 49}, "permittivity_at_633_nm": {"ε1": 1.9, "ε2": 16}, "dip_in_reflectance": {"wavelength_nm": 570, "reflectance_percent": 45}, "interband_ε2": {"0.5 eV": 41, "0.75 eV": 24, "1 eV": 27, "1.25 eV": 26, "1.5 eV": 23, "2 eV": 15, "3 eV": 16, "5 eV": 8.7}, "colour_CIELAB": {"L*": 75, "a*": 1, "b*": -8, "C*": 8}, "sunlight_absorbed_by_an_opaque_piece_percent": 44, "daylight_through_a_10_nm_film_percent": 26, "width_of_hyperbolic_range_eV": 0.0, "absorption_of_a_small_sphere_in_water_um2_per_um3": {"400 to 700 nm": 14, "700 to 1350 nm": 5.9}, "mean_interband_ε2_from_800_to_2500_nm": 27}, "ground_state": {"method": "r²SCAN", "program": "dft", "energy_above_hull_meV_per_atom": 51, "magnetic_order": "none"}, "notes_on_the_results": {"notes": ["The free electrons' plasma energy is 4.25 eV (4.7 across c and 3.1 along c). The plasmon is given for light polarised across c, where the crystal conducts best. That polarisation's ε₁ first rises through zero at 1.90 eV, but with an ε₂ of 15 that is too damped to count as a plasmon. The lowest zero that is sharp, or has little loss, is the plasmon at 9.90 eV.", "Up to 8 eV, the mean ε₂ of the transitions between bands has local peaks of 23 at 2.5 eV and 9.2 at 5.2 eV. For light polarised across c, the ε₂ of the transitions between bands is already over 1 at 0.3 eV, the lowest energy that is looked at, so no onset is given. A clear window, in which it stays under 1 just above the plasmon, is looked for only where the plasmon lies under 5 eV.", "The absorption of a small sphere of it in water has no strong, clear peak between 0.5 and 5 eV, but rises to 54 μm² per μm³ by 5 eV. The sphere's plasmon needs ε₁ near −3.5 and a small ε₂.", "From 0.75 eV to 1.89 eV, ε₁ is negative for one polarisation and positive for another, and that is the widest of several such stretches. But to count as hyperbolic it has to be larger in size than ε₂ in both, and no such range is 0.05 eV wide. Within that stretch it comes nearest at 0.87 eV, where ε is −14 + 28i across c and 12 + 25i along c."]}, "run_times": {"this_property": ["r²SCAN single point with independent-particle optics (8 atoms, 432 k-points, 154 bands, k·p interpolation between the k-points): 2.1 min on 4 vCPUs (AMD EPYC)."]}}